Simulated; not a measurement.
{"formula": "IrPTe", "space_group": "Pbca", "property": "point defect", "of": {"defect": "interstitial H"}, "method": {"name": "HSE06 supercell at one k-point, with the atoms held where r²SCAN left them after a search in PBEsol, and corrected for its size", "program": "VASP 6.6.1, with our DFT code for the band gap and the permittivities, and pydefect 0.10.1 for the correction", "known_error": "Hydrogen's levels were 0.09 eV from measured ones on average in eight semiconductors."}, "notes": ["Charges from +1 to −1 were calculated, in a supercell of 96 atoms whose images lie 12.2 Å apart. There, at one mean-value k-point, away from Γ, VASP relaxed 13 defect structures with PBEsol, and then, with r²SCAN, the best at each charge that the defect held. A relaxation stops, often at its first step in the second functional, once it is predicted to gain under 4 meV more in the first or 8 meV in the second, and that gain is counted. One that runs out of steps may have up to 50 meV left. The size correction (after Kumagai and Oba) uses a static permittivity of 20 to 24 by axis.", "VASP then ran HSE06 on three of the defect's structures and on the perfect cell, with the atoms held. Those are the states that were stable in r²SCAN or might become so, and the hybrid hasn't tested any other charge. The valence-band top is the perfect cell's highest level, moved by r²SCAN's step from its k-point to the true top, and the gap of 1.5 eV is HSE06's by our DFT code. These values leave out spin–orbit coupling, which hardly changes the ground state's gap.", "Only its likeliest places were calculated, so a lower one may have been missed. Only the nearest neighbours are listed, so longer bonds may be left out.", "The remaining notes are on the crystal's structure and ground state.", "A real form can lie above another if it is made at high pressure or temperature. DFT can also misrank two forms, as r²SCAN puts rutile above anatase, and hcp Co above bcc."], "caution": "The crystal's structure or ground state is in some doubt; see the notes after the results.", "structure": {"cell": {"a": 6.069, "b": 6.089, "c": 12.305}, "sites": [["Ir", "8c", 0.0209, 0.174, 0.1418], ["P", "8c", 0.123, 0.5455, 0.1898], ["Te", "8c", 0.1197, 0.2112, 0.9271]], "relaxed_in": "r²SCAN", "starting_structure": "a calculated one from the Materials Project"}, "values": {"host_band_gap_eV": 1.53, "stable_charges": [1, -1], "transition_levels": [{"charges": "+1/-1", "above_valence_band_eV": 1.07, "below_conduction_band_eV": 0.46}]}, "ground_state": {"method": "r²SCAN", "program": "our DFT code", "energy_above_hull_meV_per_atom": 36, "magnetic_order": "none"}, "notes_on_the_results": {"notes": ["As the Fermi level rises through the gap, the defect's charge goes from +1 to −1. (+1/−1) lies 1.07 eV above the valence-band top and 0.46 eV below the conduction-band bottom. It takes more than one electron at once (negative U), and there the charge 0 lies 0.44 eV higher by a hydrogen-like estimate.", "Counting from the valence-band top, the study from r²SCAN's energies, in the same gap, has (+1/−1) at 1.16 eV.", "At a charge of +1, it has 1 Ir at 1.58 Å. At a charge of −1, it has 1 P at 1.40 Å.", "The remaining notes are on the crystal's structure and ground state.", "Another structure of this formula, one built by analogy with a form of IrAsTe, in space group P2_13, lies 28 meV per atom below the crystal.", "Without spin–orbit coupling, a narrow gap in r²SCAN of a compound of Sb, Te, Hg or Tl can be too wide as well as too narrow."]}, "run_times": {"this_property": ["Our DFT code, r²SCAN single point (24 atoms, 24 k-points): 15 s on 4 vCPUs (AMD EPYC).", "Our DFT code, HSE06 single point with band energies (24 atoms, 75 k-points, bands at 4 k-points): 6.2 min on 32 vCPUs (AMD EPYC).", "Our DFT code, r²SCAN single point with band energies (24 atoms, 75 k-points, bands at 4 k-points): 10 s on 16 vCPUs (AMD EPYC).", "Our DFT code, r²SCAN DFPT Γ-point phonons, permittivity and Born charges with their ground state (24 atoms, 48 k-points, further k-points of its own for the field's response): 3.3 min on 16 vCPUs (AMD EPYC).", "pydefect, finite-size charge corrections, 15 runs: 2 s each on 4 vCPUs, summing to 30 s.", "Its runs, timed or not, include those on the perfect crystal, and the semilocal search for the defect's structures."]}}